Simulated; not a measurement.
{"formula": "LuCu6O8", "space_group": "Fm-3m", "property": "electric field gradients and quadrupole couplings", "method": {"name": "r²SCAN", "program": "dft", "known_error": "In our tests on 74 crystals, none a known magnet or with a U, 83 quadrupole couplings lay typically 10% from the measured ones, but small ones can be far off, and in four salts with nearly degenerate d orbitals Fe's Mössbauer splittings were mostly 1.6 to 3 times too large."}, "notes": ["The gradients are for atoms at rest. Vzz is the tensor's principal value of largest size. A coupling is the size of eQVzz/h, for the isotope's tabulated quadrupole moment Q (Stone, IAEA, INDC(NDS)-0833, 2021).", "Spin–orbit coupling is left out, which can move the gradients at and beside Lu. In our tests it moved some heavy elements' by next to nothing, and Bi's in Bi₂Se₃ by over half.", "The remaining notes are on the crystal's structure and ground state.", "Without a U, r²SCAN can turn an insulating oxide or halide with moments into a metal.", "r²SCAN can give a metal moments that are too large, or that the real one lacks, and can choose the wrong order."], "caution": "Some of these results are doubtful; see the notes after them.", "values": {"sites": {"Lu": {"Vzz_1e21_V_per_m2": -1.62, "asymmetry": 0.0, "isotope": "175Lu", "quadrupole_coupling_size_MHz": 137, "highest_NQR_line_MHz": 29.4}, "Cu": {"Vzz_1e21_V_per_m2": -0.81, "asymmetry": 0.34, "isotope": "63Cu", "quadrupole_coupling_size_MHz": 4.33, "highest_NQR_line_MHz": 2.2}, "O": {"Vzz_1e21_V_per_m2": -12.0, "asymmetry": 0.14, "isotope": "17O", "quadrupole_coupling_size_MHz": 7.41, "highest_NQR_line_MHz": 2.21}}}, "structure": {"cell": {"a": 9.185}, "sites": [["Lu", "4a", 0, 0, 0], ["Cu", "24d", 0, 0.25, 0.25], ["O", "32f", 0.1432, 0.1432, 0.1432]], "relaxed_in": "r²SCAN", "starting_structure": "a calculated one, made by putting other elements into a structure from the Materials Project or the Crystallography Open Database and relaxing it with the learned potential PET-OMat"}, "ground_state": {"method": "r²SCAN", "program": "dft", "energy_above_hull_meV_per_atom": 44, "magnetic_order": "ferrimagnetic"}, "notes_on_the_results": {"notes": ["By Löwdin's projections, Cu's d orbitals hold 9.30 electrons, and dxy + dx²−y² − (dxz + dyz)/2 − dz² is −0.17, with z along the axis of Vzz. These counts move charge from anions to cations, so they compare only between sites with like neighbours, and to about 0.03 electron. A positive imbalance makes Vzz more positive, but uneven p orbitals, which aren't counted, often outweigh it.", "At Lu and O, a coarser mesh of k-points may change the gradient by up to a quarter, or by 0.04 × 10²¹ V/m² where it is small.", "The gradients are those of the magnetic state, whose order, uneven filling of the orbitals or slight distortion can give a site a gradient or an asymmetry that the structure's symmetry forbids. Where it makes a site's atoms differ, the largest is given. Vzz runs from −0.81 to +0.39 at Cu and from −12.0 to −9.8 at O. An NQR line leaves out the hyperfine field of that order, which would split it.", "The remaining notes are on the crystal's structure and ground state.", "In its magnetic order, a distortion strains the crystal by up to 0.4% and shifts atoms by up to 0.02 Å, which is averaged out in the structure that is given."]}, "run_times": {"this_property": ["r²SCAN single point with electric field gradients, 2 runs (15 atoms, spin-polarised): 34 s (8×8×8 k-mesh) and 44 s (1,024 k-points) on 16 vCPUs (AMD EPYC).", "r²SCAN single point (15 atoms, 8×8×8 k-mesh, spin-polarised): 28 s on 16 vCPUs (AMD EPYC).", "Together these used 28 vCPU-minutes."]}}